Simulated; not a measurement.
{"formula": "MgZn4Se5", "space_group": "P3m1", "property": "barrier to an ion's migration", "of": {"ion": "Mg", "charge": 2, "mechanism": "interstitial", "path": "the easiest"}, "method": {"name": "a search for hops in the learned potential PET-MAD, which gave no path to be calculated in r²SCAN", "program": "UPET 0.3.1 and ASE 3.30", "known_error": "For insulators' own interstitials we have compared only four barriers with measurements, and plain r²SCAN was 0.2 to 0.4 eV too low for F in three fluorites, and 0.06 for Ag in AgBr."}, "notes": ["The search ran in the learned potential PET-MAD, in a supercell of 80 atoms that repeats every 8.1 Å, with the crystal's lattice held. The interstitial and its saddles were then relaxed again in a cell of 320 atoms (16.1 Å), whose energies are given. The potential has no notion of charge.", "Within one search, any second potential only recalculates the energies, with no atom moved, and its figures aren't given here.", "The remaining notes are on the crystal's structure and ground state.", "The gap in r²SCAN is typically 20 to 30% too narrow, by our tests."], "caution": "Some of these results are doubtful; see the notes after them.", "values": {"barrier_eV": null}, "structure": {"cell": {"a": 4.038, "c": 33.209}, "sites": [["Mg", "1a", 0, 0, 0], ["Mg", "1a", 0, 0, 0.2048], ["Zn", "1a", 0, 0, 0.4056], ["Zn", "1a", 0, 0, 0.6024], ["Zn", "1a", 0, 0, 0.7991], ["Zn", "1b", "1/3", "2/3", 0.1023], ["Zn", "1b", "1/3", "2/3", 0.3072], ["Zn", "1b", "1/3", "2/3", 0.504], ["Zn", "1b", "1/3", "2/3", 0.7008], ["Zn", "1b", "1/3", "2/3", 0.8974], ["Se", "1a", 0, 0, 0.1271], ["Se", "1a", 0, 0, 0.3315], ["Se", "1a", 0, 0, 0.5283], ["Se", "1a", 0, 0, 0.7251], ["Se", "1a", 0, 0, 0.9222], ["Se", "1b", "1/3", "2/3", 0.0285], ["Se", "1b", "1/3", "2/3", 0.2334], ["Se", "1b", "1/3", "2/3", 0.4299], ["Se", "1b", "1/3", "2/3", 0.6267], ["Se", "1b", "1/3", "2/3", 0.8234]], "relaxed_in": "r²SCAN", "starting_structure": "a calculated one from the Alexandria database"}, "ground_state": {"method": "r²SCAN", "program": "dft", "energy_above_hull_meV_per_atom": 14, "magnetic_order": "none"}, "notes_on_the_results": {"notes": ["No barrier is given, since in the learned potential PET-MAD the extra Mg takes a site of Zn and pushes that atom out, which would then move on in its place.", "The interstitial can rest in several forms. Form A is at (0.00, 0.00, 0.80), with 4 Se at 2.51 to 2.61 Å and 1 Zn at 2.84 Å (1 atom of Zn has moved 2.7 Å). Form B, which is 0.46 eV lower, is at (0.67, 0.33, 0.57), with 6 Se at 2.66 to 3.00 Å and 3 Zn at 2.76 Å. Form C, which is 0.45 eV lower, is at (0.67, 0.33, 0.47), with 6 Se at 2.66 to 3.01 Å and 3 Zn at 2.76 Å. Form D, which is 0.45 eV lower, is at (0.67, 0.33, 0.67), with 6 Se at 2.66 to 3.01 Å and 3 Zn at 2.76 Å. Form F, which is 0.51 eV lower, is at (0.67, 0.33, 0.27), with 6 Se at 2.66 to 2.99 Å and 3 Zn at 2.76 Å. Form I, which is 0.46 eV lower, is at (0.67, 0.33, 0.07), with 6 Se at 2.65 to 3.00 Å and 3 Zn at 2.77 Å. Form L, which is 0.08 eV higher, is spread out, with 3 Mg atoms off their sites in place of 2, whose sites span 4.04 Å. Form M, which is 0.09 eV higher, is spread out, with 3 Mg atoms off their sites in place of 2, whose sites span 4.04 Å. Form O, which is 0.05 eV lower, is at (0.67, 0.33, 0.96), with 3 Se at 2.62 Å, 3 more Se at 3.10 to 3.14 Å, 3 Zn at 3.26 Å and 3 Mg at 2.92 Å. Form P, which is 0.03 eV lower, is at (0.67, 0.33, 0.17), with 5 Se at 2.63 to 3.07 Å, 1 more Se at 3.10 Å, 3 Zn at 3.29 Å and 3 Mg at 2.90 Å. Form E is 0.43 eV lower, G is 0.41 eV lower, H is 0.39 eV lower, J is 0.22 eV higher, K is 0.22 eV higher and N is 0.23 eV higher.", "Energies are counted from the interstitial's lowest form. The interstitial's lowest hops are one from form O to form M, in which 2 atoms move, but not in step, by 2.24 and 1.58 Å, with its saddle at 0.65 eV; one from form O to form M, in which 2 atoms move, but not in step, by 2.23 and 1.58 Å, at 0.65 eV; one from form P to form L, in which 2 atoms move, but not in step, by 2.19 and 1.60 Å, at 0.67 eV; one from form F to form P, in which 2 atoms move together, by 3.28 and 2.63 Å, at 0.67 eV; one from form P to form L, in which 2 atoms move, but not in step, by 2.23 and 1.60 Å, at 0.67 eV. Of 80 candidate hops, 48 were followed to a saddle, and 15 of those proved to be several hops in a row. The search dropped 25 of the 80 beforehand, for lying over about 5 eV halfway or for sliding to another resting place.", "As the potential relaxes them, without DFT, the hops that it followed to a saddle cross the crystal in the ab plane at 0.65 eV, which fails a check and may be far off. That figure doesn't count as a value. Every barrier, place, length and energy here, but the perfect crystal's, comes from structures that the learned potential relaxed and DFT didn't."]}, "run_times": {"this_property": ["The learned potential PET-MAD, relaxations and nudged elastic bands for an interstitial's hops, then single points of the smaller cell in PET-OMat (81 atoms, at least 48 paths, minima and saddles relaxed again with 321 atoms): 3.1 h on 16 vCPUs (AMD EPYC)."]}}